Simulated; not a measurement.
{"formula": "EuCr2B6", "space_group": "Immm", "property": "electric field gradients and quadrupole couplings", "method": {"name": "r²SCAN", "program": "dft", "known_error": "In our tests on 74 crystals, none a known magnet or with a U, 83 quadrupole couplings lay typically 10% from the measured ones, but small ones can be far off, and in four salts with nearly degenerate d orbitals Fe's Mössbauer splittings were mostly 1.6 to 3 times too large."}, "notes": ["The gradients are for atoms at rest. Vzz is the tensor's principal value of largest size. A coupling is the size of eQVzz/h, for the isotope's tabulated quadrupole moment Q (Stone, IAEA, INDC(NDS)-0833, 2021). A site's number counts its element's sites in the structure's order.", "Spin–orbit coupling is left out, which can move the gradients at and beside Eu. In our tests it moved some heavy elements' by next to nothing, and Bi's in Bi₂Se₃ by over half.", "We haven't compared a gradient at Eu with measurement, so the known error doesn't cover it.", "The gradients are those of the magnetic state, whose order, uneven filling of the orbitals or slight distortion can give a site a gradient or an asymmetry that the structure's symmetry forbids. Where it makes a site's atoms differ, the largest is given. An NQR line leaves out the hyperfine field of that order, which would split it.", "The remaining notes are on the crystal's structure and ground state.", "r²SCAN puts Eu's filled 4f levels too high, which narrows the gap of a compound of divalent Eu or closes it, and its volume can be 5% too small. It also binds trivalent Eu too weakly, by about 0.6 eV for each Eu atom beyond its usual error, in our test against measurement. r²SCAN puts the magnetic metals Cr, Fe and Co too low in energy beside many of their compounds, so one that has been made can seem unstable, most of all where that element is among its competing phases.", "r²SCAN can give a metal moments that are too large, or that the real one lacks, and can choose the wrong order."], "caution": "Some of these results are doubtful; see the notes after them.", "values": {"sites": {"Eu": {"Vzz_1e21_V_per_m2": -10.6, "asymmetry": 0.92, "isotope": "151Eu", "quadrupole_coupling_size_MHz": 231, "highest_NQR_line_MHz": 62.0}, "Cr": {"Vzz_1e21_V_per_m2": 4.84, "asymmetry": 0.64, "isotope": "53Cr", "quadrupole_coupling_size_MHz": 17.6, "highest_NQR_line_MHz": 9.36}, "B1": {"Vzz_1e21_V_per_m2": -0.26, "asymmetry": 0.29, "Vzz_axis": "along c", "isotope": "11B", "quadrupole_coupling_size_MHz": 0.257, "highest_NQR_line_MHz": 0.13}, "B2": {"Vzz_1e21_V_per_m2": 0.86, "asymmetry": 0.58, "Vzz_axis": "at 72° to its shortest bond (to B)", "isotope": "11B", "quadrupole_coupling_size_MHz": 0.842, "highest_NQR_line_MHz": 0.444}}}, "structure": {"cell": {"a": 3.052, "b": 6.575, "c": 8.344}, "sites": [["Eu", "2a", 0, 0, 0], ["Cr", "4j", 0.5, 0, 0.3439], ["B", "4h", 0, 0.1369, 0.5], ["B", "8l", 0, 0.2354, 0.3022]], "relaxed_in": "r²SCAN", "starting_structure": "a calculated one from the Open Quantum Materials Database"}, "ground_state": {"method": "r²SCAN", "program": "dft", "energy_above_hull_meV_per_atom": 2, "magnetic_order": "antiferromagnetic", "kind_of_order_is_decided_in_this_method": false}, "notes_on_the_results": {"notes": ["By Löwdin's projections, B1's p orbital along the axis of Vzz holds 0.85 electrons, and the two across it 0.84 each on average; B2's p orbital along the axis of Vzz holds 0.78 electrons, and the two across it 0.87 each on average. These counts move charge from anions to cations, so they compare only between sites with like neighbours, and to about 0.03 electron. In our tests an imbalance of under 0.2 electron followed the gradient poorly.", "At Eu and Cr, a coarser mesh of k-points may change the gradient by up to a quarter, or by 0.04 × 10²¹ V/m² where it is small.", "Where the asymmetry is near 1, Vzz's sign and axis say little.", "The remaining notes are on the crystal's structure and ground state.", "The magnetic order is undecided, since the lowest states are too close to rank with confidence."]}, "run_times": {"this_property": ["r²SCAN single point with electric field gradients, 2 runs (18 atoms, spin-polarised): 27 s (540 k-points) and 39 s (1,120 k-points) on 16 vCPUs (AMD EPYC).", "r²SCAN single point (18 atoms, 540 k-points, spin-polarised): 75 s on 16 vCPUs (Intel Xeon).", "Together these used 38 vCPU-minutes."]}}